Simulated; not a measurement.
{"step": "Ti(HI)(NH)I2* → Ti(NH)I2* + HI*", "face": "TiN(100)", "about": "Part of a network of reactions for the thermal atomic layer deposition of TiN on itself. The slab was cut from the crystal at rev-vdW-DF2's lattice (a = 4.230 Å), and is 6.4 Å thick, with its lowest 50% of atoms held and N and Ti outermost. In rev-vdW-DF2 it had the lowest surface energy of 6 endings with the film's own formula, of 6 low-index faces that aren't polar, each in its smallest cell. In rev-vdW-DF2's tests of this slab with Cl, CO and an adatom, a finer k-mesh than the energies' moved an energy of adsorption by up to 0.03 eV (1.4%), a wider cell (where the site was the same) by 0.010 eV (0.5%), and more held layers by 0.12 eV (6.2%), where the percentages are of those energies' mean size. Its low work function can bring the program's warning of density in the vacuum, but 7.5 Å more vacuum moved the energies of NH₃, NH₂ and Br by under 0.001 eV (0.1% of their binding). Vibrations are taken on a rigid slab, so by the reduced mass the stretch of a bond to one of its N, other than H's, can be a quarter or more too low.", "method": "Plane-wave PAW DFT in our DFT code. rev-vdW-DF2 made the structures and vibrations, from starts that learned potentials proposed, and r²SCAN+rVV10, optB88-vdW and RPBE are single points on those structures. optB88-vdW is close kin to rev-vdW-DF2, so their agreement shows little, and RPBE has no dispersion, so it binds large fragments too weakly. A star marks what is adsorbed. Each fragment is alone in its cell on a clean face, where a film that grows is crowded and rough. Energies are electronic, with no zero-point energy unless they say so. The slab is Ti48N48, with its lowest 48 atoms held, in a cell of 1.07 nm² by 25 Å, with a dipole correction. Its k-mesh is 2×2 shifted for structures and 3×3 for energies, which are extrapolated from a Gaussian smearing of 0.2 eV. Each energy had a search for lower electronic states. rev-vdW-DF2's also tested for a magnet, and the other methods have spin only where it found one. Wavenumbers are with the slab held still, so by the reduced mass the stretch of a bond to one of its atoms is too low, by up to about half where that atom is much the lighter. Reactants and products are each at their lowest found, and apart, from runs that aren't among those timed here. Atoms count as bonded within 1.22 times the sum of their covalent radii plus 0.1 Å, and hollows of different stacking aren't told apart.", "search": "The learned potential PET-MAD began 18 scans and 40 guesses with the bonds half made, and refined the lowest, which it also tried at 24 other places. Another learned potential climbed from 32 copies of the lowest tops. DFT tried 2 of the lowest paths, and a lower one may exist. Moves between sites and conformers are taken to be faster than the step. One calculator jumped between all these structures, which is the likely cause of any warning on its trajectory's energy.", "known_errors": ["Against 15 barriers of small molecules on Ru, Rh, Ir and NiAl, derived from measurements (three are those of functionals that match molecular beams, one of them RPBE), the mean absolute error was 0.41 eV (46% of the mean size) in rev-vdW-DF2, 0.50 (55%) in r²SCAN+rVV10, 0.35 (39%) in optB88-vdW and 0.16 (18%) in RPBE. On average rev-vdW-DF2 put the 7 from the gas 0.56 eV (77%) too low, the 5 splittings on the surface 0.29 eV (31%) too low and the 3 recombinations 0.28 eV (22%) too high. In rev-vdW-DF2, 29 differences between them of over 0.2 eV (0.87 on average) were 58% off, and 86% had the right sign. So rev-vdW-DF2 missed our pass mark (0.2 eV and 25%, with differences under 50% off and 85% right in sign). RPBE met it. Trends between faces are barely tested. No measured case had a halogen, a precursor or a large ligand, or was on Mo or a silicide.", "In all 26 whole reactions that were checked against tabulated enthalpies (of metal halides, carbonyls and RuO₄), all four methods put the way from the gaseous precursor to the film too far uphill, by a mean 1.6 to 1.9 eV a molecule (47% to 57% of the mean size). Their spread doesn't show this error, and how it's shared among the steps is unknown.", "A random 162 steps were searched again on PET-MAD alone, about three times as hard and from another seed. In rev-vdW-DF2 its top was over 0.1 eV lower (about 14% of a typical barrier) in 24, and that much higher in 11. Only 10 of the lower ones were converged saddles that lead to the products, and those were at most 0.5 eV lower.", "As a test of the program alone, VASP made r²SCAN+rVV10 single points on the same structures for 1099 steps of smaller fragments without spin. Its barriers differed from our DFT code's by a mean 0.004 eV (0.6% of their mean size), and by at most 0.03."], "outcome": "The top is a saddle that was converged on DFT's forces, with a negative curvature along its mode. DFT relaxations from its two sides gave the structures before and after it. Those could stop at 0.05 eV/Å, so either may be a shelf and no true minimum.", "top_above_the_reactants_eV": {"rev-vdW-DF2": 0.05, "r²SCAN+rVV10": 0.05, "optB88-vdW": 0.03, "RPBE": -0.06, "range": "0.11 eV, of values near zero (0.02 eV without RPBE)"}, "reaction_energy_eV": {"rev-vdW-DF2": 0.07, "r²SCAN+rVV10": 0.07, "optB88-vdW": 0.06, "RPBE": -0.18, "range": "0.25 eV, of values near zero (0.01 eV without RPBE)", "signs": "differ, but only by RPBE's"}, "rates": {"about": "By transition-state theory, at kT/h over the highest in free energy of the top and the two sides, with no tunnelling, diffusion or count of equivalent paths. Where two fragments meet, a constant is per site, and is to be multiplied by both coverages. The adsorbate's atoms vibrate harmonically on a rigid slab, with imaginary modes and those under 50 cm⁻¹ raised to that, which understates the entropy of what is loosely bound.", "°C": [200, 300, 400], "forward": {"rev-vdW-DF2_zero_point_change_to_the_top_eV": 0.0, "rev-vdW-DF2_prefactor_over_the_top_at_300_°C_per_s": "2.4e+12", "log10_rate_constant_per_s": {"rev-vdW-DF2": [11.9, 12.0, 12.0], "r²SCAN+rVV10": [11.9, 12.0, 12.1], "optB88-vdW": [12.1, 12.1, 12.2], "RPBE": [13.0, 12.9, 12.8], "range": [1.1, 0.9, 0.8], "range_without_RPBE": [0.2, 0.1, 0.2]}}, "backward": {"rev-vdW-DF2_zero_point_change_to_the_top_eV": 0.0, "rev-vdW-DF2_prefactor_over_the_top_at_300_°C_per_s": "1.1e+12", "log10_rate_constant_per_s": {"rev-vdW-DF2": [12.2, 12.2, 12.2], "r²SCAN+rVV10": [12.3, 12.2, 12.2], "optB88-vdW": [12.4, 12.3, 12.3], "RPBE": [10.7, 10.9, 11.1], "range": [1.7, 1.4, 1.2], "range_without_RPBE": [0.2, 0.1, 0.1]}}}, "in_rev-vdW-DF2": {"apart": {"Ti(HI)(NH)I2*": "Ti to 1 N and 4 Ti; I to 1 Ti (×3); N to 1 Ti", "Ti(NH)I2*": "Ti to 1 N and 4 Ti; I to 1 Ti (×2); N to 1 Ti", "HI*": "I to 1 Ti"}, "along_the_path": {"before": {"eV_against_the_top_on_the_structures_mesh": -0.04, "parting_Ti1–I2_Å": 3.17, "bonded": "Ti to 1 N and 4 Ti; I to 1 Ti (×3); N to 1 Ti"}, "top": {"eV_against_the_top_on_the_structures_mesh": 0.0, "parting_Ti1–I2_Å": 3.89, "bonded": "Ti to 1 N and 4 Ti; I to 1 Ti (×2); N to 1 Ti"}, "after": {"eV_against_the_top_on_the_structures_mesh": -0.13, "parting_Ti1–I2_Å": 5.12, "bonded": "Ti to 1 N and 4 Ti; I to 1 Ti (×3); N to 1 Ti"}}, "at_the_top": {"bonds_to_the_slab_Å": {"Ti1–N(s)": [1.98], "Ti1–Ti(s)": [2.8, 3.09, 3.1, 3.33], "I4–Ti(s)": [3.06], "I5–Ti(s)": [3.07], "N6–Ti(s)": [2.04]}, "own_bonds_Å": {"I2–H3": 1.65, "Ti1–I4": 2.72, "Ti1–I5": 2.69, "Ti1–N6": 1.79, "N6–H7": 1.02}, "bader_charge_e": -0.47, "bader_charges_e": {"Ti1": 1.61, "I2": 0.06, "H3": -0.09, "I4": -0.57, "I5": -0.59, "N6": -1.26, "H7": 0.36}, "work_function_eV": {"clean": 3.17, "with_it": 3.8}, "d_band_centre_of_the_bonded_atoms_when_clean_eV": 0.79, "largest_move_of_a_slab_atom_Å": 0.2, "wavenumbers_cm-1": "16i 29 39 43 51 60 64 70 104 151 199 278 294 306 318 380 412 532 752 2042 3409", "structure_Å": "Ti1 0.00 0.00 2.09; I2 -0.18 -3.74 3.13; H3 1.05 -4.84 3.02; I4 -2.40 -0.93 2.98; I5 2.54 -0.15 2.98; N6 -0.32 1.77 2.07; H7 -0.39 2.52 2.76; Ti(s) -2.09 -0.72 -0.06; Ti(s) 0.50 -2.43 -0.12; Ti(s) 2.24 0.14 -0.06; Ti(s) -0.35 1.87 0.04; N(s) 0.07 -0.28 0.13"}}, "notes": ["In optB88-vdW, RPBE the top lies below the reactants or the products, so the barrier is only the rise to the higher of those."], "run_times": ["a search for a fragment's poses with the learned potential PET-MAD (103 atoms): 718 s on 16 vCPUs (AMD EPYC).", "a search for a step's saddles with the learned potential PET-MAD (103 atoms): 1,406 s on 16 vCPUs (Intel Xeon).", "rev-vdW-DF2 search for a saddle and its ends in our DFT code, with the learned potential PET-MAD choosing the steps, 2 runs (103 atoms): 498 to 927 s each on 16 vCPUs (AMD EPYC, Intel Xeon).", "rev-vdW-DF2 relaxation of a slab in our DFT code (96 atoms): 72 s on 16 vCPUs (Intel Xeon).", "rev-vdW-DF2 single point on a slab in our DFT code, with a search for lower electronic states, 3 runs (96 to 103 atoms): 53 to 339 s each on 16 vCPUs (AMD EPYC, Intel Xeon).", "r²SCAN+rVV10 single point on a slab in our DFT code, with a search for lower electronic states, 2 runs (96 to 103 atoms): 141 to 493 s each on 16 vCPUs (AMD EPYC, Intel Xeon).", "optB88-vdW single point on a slab in our DFT code, with a search for lower electronic states, 2 runs (96 to 103 atoms): 53 to 185 s each on 16 vCPUs (AMD EPYC, Intel Xeon).", "RPBE single point on a slab in our DFT code, with a search for lower electronic states, 2 runs (96 to 103 atoms): 44 to 125 s each on 16 vCPUs (AMD EPYC, Intel Xeon).", "searches for saddles and their ends with a learned potential, and not DFT (103 atoms): 28 s on one shared H100.", "rev-vdW-DF2 force constants of an adsorbate by finite differences in our DFT code, 2 runs (103 atoms): 369 to 1,332 s each on 16 vCPUs (Intel Xeon)."]}